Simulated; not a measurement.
{"formula": "Mg2ScO2(BO3)", "space_group": "Pbam", "property": "electronic permittivity and Born charges", "method": {"name": "HSE06 perturbation theory, with the ions held, on the structure from r²SCAN", "program": "dft", "known_error": "In our tests of HSE06 on 19 crystals without moments, the electronic permittivity was typically 2% from the measured one, and at worst 35% too low."}, "notes": ["The indices and the reflectance, at normal incidence, hold well below the gap and above the vibrations, and the polarisability is by Clausius and Mossotti's relation. A single permittivity is a mean over directions, and the single index and the reflectance follow from the mean electronic permittivity. The principal indices are listed lowest first, and the birefringence is their spread.", "Tensors have x along a and y in the plane of a and b, and a Born tensor is that of the atom at its site's listed position, with a row for each direction of the field. An element's sites are numbered in the structure's order.", "The structure's stability wasn't tested in HSE06.", "The remaining notes are on the crystal's structure and ground state.", "The gap in r²SCAN is typically 20 to 30% too narrow, by our tests."], "structure": {"cell": {"a": 9.385, "b": 12.423, "c": 3.089}, "sites": [["Mg", "2a", 0, 0, 0], ["Mg", "2d", 0, 0.5, 0.5], ["Mg", "4g", 0.0048, 0.283, 0], ["Sc", "4h", 0.2379, 0.1184, 0.5], ["B", "4h", 0.2215, 0.8603, 0.5], ["O", "4g", 0.1026, 0.1431, 0], ["O", "4g", 0.1125, 0.5772, 0], ["O", "4h", 0.1312, 0.356, 0.5], ["O", "4h", 0.1437, 0.7651, 0.5], ["O", "4h", 0.148, 0.957, 0.5]], "relaxed_in": "r²SCAN", "starting_structure": "a guess, made by putting other elements into another crystal's structure, and relaxing or resizing it with learned potentials"}, "values": {"electronic_permittivity": 3.12, "refractive_index": 1.77, "principal_refractive_indices": [1.755, 1.76, 1.783], "birefringence": 0.029, "reflectance_below_the_gap": 0.077, "electronic_polarisability_Å3_per_formula_unit": 8.89, "electronic_permittivity_tensor": [[3.1, 0, 0], [0, 3.08, 0], [0, 0, 3.18]], "born_charges_e": [{"site": "Mg1", "mean": 2.11, "tensor": [[2.4, 0.3, 0], [-0.07, 1.9, 0], [0, 0, 2.03]]}, {"site": "Mg2", "mean": 2.18, "tensor": [[2.29, 0.1, 0], [0.1, 2.16, 0], [0, 0, 2.08]]}, {"site": "Mg3", "mean": 2.13, "tensor": [[2.36, -0.15, 0], [0.01, 2.0, 0], [0, 0, 2.03]]}, {"site": "Sc", "mean": 3.56, "tensor": [[3.06, 0.09, 0], [0.3, 3.28, 0], [0, 0, 4.35]]}, {"site": "B", "mean": 2.15, "tensor": [[2.58, -0.03, 0], [-0.1, 3.05, 0], [0, 0, 0.8]]}, {"site": "O1", "mean": -2.19, "tensor": [[-2.12, 0.13, 0], [0.14, -1.72, 0], [0, 0, -2.72]]}, {"site": "O2", "mean": -2.18, "tensor": [[-2.18, -0.23, 0], [-0.21, -1.7, 0], [0, 0, -2.65]]}, {"site": "O3", "mean": -1.81, "tensor": [[-2.5, 0, 0], [-0.05, -1.62, 0], [0, 0, -1.31]]}, {"site": "O4", "mean": -1.9, "tensor": [[-1.81, -0.27, 0], [-0.25, -2.63, 0], [0, 0, -1.28]]}, {"site": "O5", "mean": -1.9, "tensor": [[-1.73, 0.22, 0], [0.37, -2.69, 0], [0, 0, -1.28]]}]}, "ground_state": {"method": "r²SCAN", "program": "dft", "energy_above_hull_meV_per_atom": 1, "magnetic_order": "none"}, "run_times": {"this_property": ["HSE06 single point (36 atoms, 8 k-points): 25 s on 16 vCPUs (Intel Xeon).", "HSE06 DFPT permittivity and Born charges with their ground state (36 atoms, 8 k-points, further k-points of its own for the field's response): 3.2 min on 16 vCPUs (Intel Xeon).", "Together these used 58 vCPU-minutes."]}}